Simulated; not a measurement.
{"formula": "RbCdPuBr6", "space_group": "P-31c", "property": "band gap", "method": {"name": "HSE06, without phonons or spin–orbit coupling", "program": "dft", "known_error": "We have no test on such magnets, and in our tests on four magnetic dioxides of actinides HSE06 missed the measured gap by 0.3 eV on average."}, "notes": ["The least direct gap is taken within one spin.", "Spin–orbit coupling, which is left out, splits a partly filled f shell, and may change this gap markedly.", "The remaining notes are on the crystal's structure and ground state.", "A partly filled 5f shell has several states in r²SCAN, and a calculation can end in one that is up to 0.1 eV per atom above the lowest, with another gap and another ranking of the magnetic orders.", "r²SCAN puts the filled 5f levels of plutonium too high and the empty ones too low, so the real gap may be much wider than r²SCAN's, as it was by 1.5 to 2 eV in our tests of three dioxides.", "r²SCAN+rVV10 can choose the wrong magnetic order, or give one to a crystal that really has none."], "caution": "The crystal's structure or ground state is in some doubt; see the notes after the results.", "structure": {"cell": {"a": 7.339, "c": 14.301}, "sites": [["Rb", "2b", 0, 0, 0], ["Cd", "2c", "1/3", "2/3", 0.25], ["Pu", "2d", "2/3", "1/3", 0.25], ["Br", "12i", 0.0103, 0.3794, 0.1357]], "relaxed_in": "r²SCAN+rVV10", "starting_structure": "a calculated one from the Alexandria database"}, "values": {"band_gap_eV": 3.45, "gap_type": "indirect", "valence_top_at": "Γ", "conduction_bottom_at": "M", "least_direct_gap_eV": 3.5, "least_direct_gap_at": "Γ", "band_gap_with_spin_orbit_eV": null}, "ground_state": {"method": "r²SCAN+rVV10", "program": "dft", "energy_above_hull_meV_per_atom": 53, "band_gap_eV": 1.08, "band_gap_with_spin_orbit_eV": 0.93, "magnetic_order": "ferromagnetic", "kind_of_order_is_decided_in_this_method": false}, "notes_on_the_results": {"notes": ["Both edges belong to the majority spin.", "HSE06 with spin–orbit coupling isn't set up here for magnets. The change that the coupling makes in r²SCAN+rVV10 would leave a gap of 3.30 eV, but what it does to this partly filled shell there needn't hold in HSE06.", "The remaining notes are on the crystal's structure and ground state.", "The ground state's moments on plutonium are the spins alone, without the orbital moments that spin–orbit coupling brings. The real moments on plutonium, and their order, may be quite different, or they may vanish.", "The magnetic order is undecided, since the lowest states are too close to rank with confidence. The spins lie 7.3 Å or more apart and hardly couple, so they would be paramagnetic at all but the lowest temperatures.", "A distortion to a lower symmetry strains the crystal by up to 0.4% and shifts atoms by up to 0.03 Å, which is averaged out in the structure that is given."]}, "run_times": {"this_property": ["HSE06 single point with band energies, 2 runs (18 atoms, 12 k-points, bands at 3 k-points, spin-polarised): 5.3 to 14 min each on 32 vCPUs (Intel Xeon).", "PBEsol+U single point, 2 runs (18 atoms, 4 k-points, spin-polarised): 25 to 36 s each on 4 vCPUs (Intel Xeon).", "PBEsol+U search for the lowest filling of the orbitals (18 atoms, 4 k-points, spin-polarised, light settings): 5.0 min on 4 vCPUs (Intel Xeon).", "Together these used 11 vCPU-hours."]}}